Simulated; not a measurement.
{"material": "amorphous Tb₀.₉Sc₀.₁O₁.₅ on 4H-SiC", "family": "amorphous insulators on GaN and silicon carbide", "design": {"channel": "4H-SiC", "host": "Tb", "guest": "Sc", "share": 0.1, "nitrogen": 0}, "what": "one periodic stack of amorphous Tb₀.₉Sc₀.₁O₁.₅ and 4H-SiC(0001), with two interfaces", "formula": "Sc4Tb34C120H24O69Si120", "method": "Quenched from the melt with the learned potential PET-MAD, and partly relaxed in r²SCAN (our DFT code) with the channel's inner planes held. The barriers use this stack's line-up, HSE06 edges for the channel, and dielectric-dependent PBE0 edges for the vibrating glass. The channel is two mirrored halves, whose backs are capped with hydrogen and face each other across a gap.", "check_against_measurements": {"summary": "Barriers for holes were compared with 18 photoemission values from three groups, mostly of simple oxides on GaN. A change of insulator within one group's values was 0.63 eV off, against 1.03 eV for predicting no change, but among the metal oxides alone it was hardly better than predicting no change. Barriers for electrons failed the same check (1.6 eV off, no better than no change), and oxynitrides, the interface's own dipole and the other properties are unchecked.", "properties": {"barrier for holes": {"bar": "missed, with an error in a change of 0.63 eV, where 0.5 was allowed and predicting no change gives 1.03", "least_change_taken_as_resolved": "0.65 eV"}}, "failed": {"barrier for electrons": "an error in a change of 1.63 eV, against a bar of 0.50 and 1.60 for predicting no change"}}, "known_limit": "Against 12 measured cases on GaN and SiC, ten of this method's conduction edges were within about 0.8 eV, as often high as low. MgO's was about 3 eV too low, and that of an oxide of Al and Ti 1.5 eV too high. So a change in the barrier for electrons between insulators was no better than predicting none. Where our DFT code holds a lanthanide's 4f shell in the core, it uses pslibrary's PAW files with an added f projector. That projector was set by agreement with VASP, so a repeat in VASP isn't wholly independent.", "caveats": ["The learned potential treated Tb as Y. DFT has Tb with its 4f shell in the core, so the edges leave out any 4f levels.", "By our own rule, a cell is partly crystallised if its cations' strongest Bragg peak is over half a perfect crystal's. Glassy ones have 0.15 to 0.4 of it, and some lie between.", "The hybrid's gaps of these glasses can miss those of real films by about 2 eV either way. Silica's is 9.9 eV against a measured 8.9 (Afanas'ev and Stesmans, 2000), and MgO's barriers on GaN are 2.3 eV for holes and 0.1 for electrons, against a measured 1.2 and 2.8 (Supardan and colleagues, 2019)."], "quench_ps": 13.8, "partly_crystallised": false, "strongest_bragg_peak_of_the_cations": 0.229, "barriers_ev": {"electrons": -0.387, "holes": 2.657}, "r2scan_gap_at_one_k_point_ev": 1.393, "largest_force_left_ev_angstrom": 0.113, "structure_from_learned_potential": {"lattice_angstrom": [[9.228, 5.328, 0.0], [-9.228, 5.328, 0.0], [0.0, 0.0, 47.472]], "sites_fractional": [["Si", 0.9999, 0.5003, 0.578], ["Si", 0.1631, 0.8296, 0.5772], ["Si", 0.0049, 0.0018, 0.5779], ["Si", 0.1716, 0.3355, 0.5769], ["Si", 0.3311, 0.6673, 0.5781], ["Si", 0.3336, 0.1638, 0.578], ["Si", 0.5011, 0.5062, 0.5779], ["Si", 0.6692, 0.8366, 0.5767], ["Si", 0.504, 0.0027, 0.5774], ["Si", 0.6697, 0.3384, 0.5781], ["Si", 0.8336, 0.67, 0.5788], ["Si", 0.8365, 0.1692, 0.5772], ["C", 0.1653, 0.6654, 0.564], ["C", 0.3341, 0.998, 0.5646], ["C", 0.1698, 0.1676, 0.5641], ["C", 0.3346, 0.5031, 0.5638], ["C", 0.5007, 0.8347, 0.5645], ["C", 0.5003, 0.3353, 0.5653], ["C", 0.6681, 0.6696, 0.5643], ["C", 0.8368, 0.0029, 0.5643], ["C", 0.6695, 0.1699, 0.5644], ["C", 0.8348, 0.5031, 0.5646], ["C", 0.0001, 0.8345, 0.5641], ["C", 0.0024, 0.3347, 0.5645], ["Si", 0.1661, 0.6661, 0.5244], ["Si", 0.3333, 0.9996, 0.5245], ["Si", 0.1673, 0.1667, 0.5244], ["Si", 0.3335, 0.5007, 0.5243], ["Si", 0.4998, 0.8334, 0.5245], ["Si", 0.4999, 0.3338, 0.5249], ["Si", 0.667, 0.667, 0.5245], ["Si", 0.8341, 0.0005, 0.5244], ["Si", 0.6672, 0.1673, 0.5244], ["Si", 0.8336, 0.5008, 0.5247], ["Si", 0.9997, 0.8333, 0.5245], ["Si", 0.0003, 0.3337, 0.5245], ["C", 0.1667, 0.5, 0.5111], ["C", 0.3333, 0.8333, 0.5111], ["C", 0.1667, 1.0, 0.5111], ["C", 0.3333, 0.3333, 0.5111], ["C", 0.5, 0.6667, 0.5111], ["C", 0.5, 0.1667, 0.5111], ["C", 0.6667, 0.5, 0.5111], ["C", 0.8333, 0.8333, 0.5111], ["C", 0.6667, 1.0, 0.5111], ["C", 0.8333, 0.3333, 0.5111], ["C", 0.0, 0.6667, 0.5111], ["C", 0.0, 0.1667, 0.5111], ["Si", 0.1667, 0.5, 0.4712], ["Si", 0.3333, 0.8333, 0.4712], ["Si", 0.1667, 1.0, 0.4712], ["Si", 0.3333, 0.3333, 0.4712], ["Si", 0.5, 0.6667, 0.4712], ["Si", 0.5, 0.1667, 0.4712], ["Si", 0.6667, 0.5, 0.4712], ["Si", 0.8333, 0.8333, 0.4712], ["Si", 0.6667, 1.0, 0.4712], ["Si", 0.8333, 0.3333, 0.4712], ["Si", 0.0, 0.6667, 0.4712], ["Si", 0.0, 0.1667, 0.4712], ["C", 0.1667, 0.6667, 0.4579], ["C", 0.3333, 0.0, 0.4579], ["C", 0.1667, 0.1667, 0.4579], ["C", 0.3333, 0.5, 0.4579], ["C", 0.5, 0.8333, 0.4579], ["C", 0.5, 0.3333, 0.4579], ["C", 0.6667, 0.6667, 0.4579], ["C", 0.8333, 0.0, 0.4579], ["C", 0.6667, 0.1667, 0.4579], ["C", 0.8333, 0.5, 0.4579], ["C", 0.0, 0.8333, 0.4579], ["C", 0.0, 0.3333, 0.4579], ["Si", 0.1667, 0.6667, 0.4181], ["Si", 0.3333, 0.0, 0.4181], ["Si", 0.1667, 0.1667, 0.4181], ["Si", 0.3333, 0.5, 0.4181], ["Si", 0.5, 0.8333, 0.4181], ["Si", 0.5, 0.3333, 0.4181], ["Si", 0.6667, 0.6667, 0.4181], ["Si", 0.8333, 0.0, 0.4181], ["Si", 0.6667, 0.1667, 0.4181], ["Si", 0.8333, 0.5, 0.4181], ["Si", 0.0, 0.8333, 0.4181], ["Si", 0.0, 0.3333, 0.4181], ["C", 1.0, 0.5, 0.405], ["C", 0.1667, 0.8333, 0.405], ["C", 0.0, 0.0, 0.405], ["C", 0.1667, 0.3333, 0.405], ["C", 0.3333, 0.6667, 0.405], ["C", 0.3333, 0.1667, 0.405], ["C", 0.5, 0.5, 0.405], ["C", 0.6667, 0.8333, 0.405], ["C", 0.5, 1.0, 0.405], ["C", 0.6667, 0.3333, 0.405], ["C", 0.8333, 0.6667, 0.405], ["C", 0.8333, 0.1667, 0.405], ["Si", 1.0, 0.5, 0.3651], ["Si", 0.1667, 0.8333, 0.3651], ["Si", 0.0, 0.0, 0.3651], ["Si", 0.1667, 0.3333, 0.3651], ["Si", 0.3333, 0.6667, 0.3651], ["Si", 0.3333, 0.1667, 0.3651], ["Si", 0.5, 0.5, 0.3651], ["Si", 0.6667, 0.8333, 0.3651], ["Si", 0.5, 1.0, 0.3651], ["Si", 0.6667, 0.3333, 0.3651], ["Si", 0.8333, 0.6667, 0.3651], ["Si", 0.8333, 0.1667, 0.3651], ["C", 0.1667, 0.6667, 0.3518], ["C", 0.3333, 0.0, 0.3518], ["C", 0.1667, 0.1667, 0.3518], ["C", 0.3333, 0.5, 0.3518], ["C", 0.5, 0.8333, 0.3518], ["C", 0.5, 0.3333, 0.3518], ["C", 0.6667, 0.6667, 0.3518], ["C", 0.8333, 0.0, 0.3518], ["C", 0.6667, 0.1667, 0.3518], ["C", 0.8333, 0.5, 0.3518], ["C", 0.0, 0.8333, 0.3518], ["C", 0.0, 0.3333, 0.3518], ["H", 0.1667, 0.6667, 0.3293], ["H", 0.3333, 0.0, 0.3293], ["H", 0.1667, 0.1667, 0.3293], ["H", 0.3333, 0.5, 0.3293], ["H", 0.5, 0.8333, 0.3293], ["H", 0.5, 0.3333, 0.3293], ["H", 0.6667, 0.6667, 0.3293], ["H", 0.8333, 0.0, 0.3293], ["H", 0.6667, 0.1667, 0.3293], ["H", 0.8333, 0.5, 0.3293], ["H", 0.0, 0.8333, 0.3293], ["H", 0.0, 0.3333, 0.3293], ["Si", 0.0052, 0.5, 0.9996], ["Si", 0.1609, 0.8318, 0.0007], ["Si", 0.9995, 0.9992, 0.9994], ["Si", 0.1665, 0.332, 0.0008], ["Si", 0.3375, 0.6777, 0.0023], ["Si", 0.3311, 0.1637, 0.999], ["Si", 0.4982, 0.4997, 0.9994], ["Si", 0.6652, 0.8361, 0.0001], ["Si", 0.5039, 0.0046, 0.0019], ["Si", 0.6716, 0.3351, 0.9992], ["Si", 0.8298, 0.667, 0.998], ["Si", 0.8367, 0.1666, 0.0], ["C", 0.1659, 0.668, 0.0141], ["C", 0.3315, 0.9986, 0.0131], ["C", 0.1674, 0.1661, 0.0133], ["C", 0.3336, 0.5035, 0.0127], ["C", 0.5036, 0.8387, 0.0151], ["C", 0.5006, 0.333, 0.0121], ["C", 0.6647, 0.6666, 0.0123], ["C", 0.8337, 0.9997, 0.0134], ["C", 0.6713, 0.1705, 0.0135], ["C", 0.837, 0.5031, 0.0119], ["C", 0.9953, 0.8314, 0.013], ["C", 0.0011, 0.3336, 0.0135], ["Si", 0.1661, 0.6668, 0.0534], ["Si", 0.3327, 0.9999, 0.053], ["Si", 0.1668, 0.1663, 0.0529], ["Si", 0.3336, 0.5004, 0.0529], ["Si", 0.501, 0.8344, 0.0539], ["Si", 0.5001, 0.3332, 0.0524], ["Si", 0.6667, 0.6666, 0.0526], ["Si", 0.8334, 0.9999, 0.0529], ["Si", 0.6679, 0.1677, 0.0531], ["Si", 0.8341, 0.5008, 0.0523], ["Si", 0.9986, 0.8326, 0.0528], ["Si", 0.9999, 0.3333, 0.0531], ["C", 0.1667, 0.5, 0.0662], ["C", 0.3333, 0.8333, 0.0662], ["C", 0.1667, 1.0, 0.0662], ["C", 0.3333, 0.3333, 0.0662], ["C", 0.5, 0.6667, 0.0662], ["C", 0.5, 0.1667, 0.0662], ["C", 0.6667, 0.5, 0.0662], ["C", 0.8333, 0.8333, 0.0662], ["C", 0.6667, 1.0, 0.0662], ["C", 0.8333, 0.3333, 0.0662], ["C", 0.0, 0.6667, 0.0662], ["C", 0.0, 0.1667, 0.0662], ["Si", 0.1667, 0.5, 0.1061], ["Si", 0.3333, 0.8333, 0.1061], ["Si", 0.1667, 1.0, 0.1061], ["Si", 0.3333, 0.3333, 0.1061], ["Si", 0.5, 0.6667, 0.1061], ["Si", 0.5, 0.1667, 0.1061], ["Si", 0.6667, 0.5, 0.1061], ["Si", 0.8333, 0.8333, 0.1061], ["Si", 0.6667, 1.0, 0.1061], ["Si", 0.8333, 0.3333, 0.1061], ["Si", 0.0, 0.6667, 0.1061], ["Si", 0.0, 0.1667, 0.1061], ["C", 0.1667, 0.6667, 0.1194], ["C", 0.3333, 0.0, 0.1194], ["C", 0.1667, 0.1667, 0.1194], ["C", 0.3333, 0.5, 0.1194], ["C", 0.5, 0.8333, 0.1194], ["C", 0.5, 0.3333, 0.1194], ["C", 0.6667, 0.6667, 0.1194], ["C", 0.8333, 0.0, 0.1194], ["C", 0.6667, 0.1667, 0.1194], ["C", 0.8333, 0.5, 0.1194], ["C", 0.0, 0.8333, 0.1194], ["C", 0.0, 0.3333, 0.1194], ["Si", 0.1667, 0.6667, 0.1591], ["Si", 0.3333, 0.0, 0.1591], ["Si", 0.1667, 0.1667, 0.1591], ["Si", 0.3333, 0.5, 0.1591], ["Si", 0.5, 0.8333, 0.1591], ["Si", 0.5, 0.3333, 0.1591], ["Si", 0.6667, 0.6667, 0.1591], ["Si", 0.8333, 0.0, 0.1591], ["Si", 0.6667, 0.1667, 0.1591], ["Si", 0.8333, 0.5, 0.1591], ["Si", 0.0, 0.8333, 0.1591], ["Si", 0.0, 0.3333, 0.1591], ["C", 1.0, 0.5, 0.1723], ["C", 0.1667, 0.8333, 0.1723], ["C", 0.0, 0.0, 0.1723], ["C", 0.1667, 0.3333, 0.1723], ["C", 0.3333, 0.6667, 0.1723], ["C", 0.3333, 0.1667, 0.1723], ["C", 0.5, 0.5, 0.1723], ["C", 0.6667, 0.8333, 0.1723], ["C", 0.5, 1.0, 0.1723], ["C", 0.6667, 0.3333, 0.1723], ["C", 0.8333, 0.6667, 0.1723], ["C", 0.8333, 0.1667, 0.1723], ["Si", 1.0, 0.5, 0.2122], ["Si", 0.1667, 0.8333, 0.2122], ["Si", 0.0, 0.0, 0.2122], ["Si", 0.1667, 0.3333, 0.2122], ["Si", 0.3333, 0.6667, 0.2122], ["Si", 0.3333, 0.1667, 0.2122], ["Si", 0.5, 0.5, 0.2122], ["Si", 0.6667, 0.8333, 0.2122], ["Si", 0.5, 1.0, 0.2122], ["Si", 0.6667, 0.3333, 0.2122], ["Si", 0.8333, 0.6667, 0.2122], ["Si", 0.8333, 0.1667, 0.2122], ["C", 0.1667, 0.6667, 0.2254], ["C", 0.3333, 0.0, 0.2254], ["C", 0.1667, 0.1667, 0.2254], ["C", 0.3333, 0.5, 0.2254], ["C", 0.5, 0.8333, 0.2254], ["C", 0.5, 0.3333, 0.2254], ["C", 0.6667, 0.6667, 0.2254], ["C", 0.8333, 0.0, 0.2254], ["C", 0.6667, 0.1667, 0.2254], ["C", 0.8333, 0.5, 0.2254], ["C", 0.0, 0.8333, 0.2254], ["C", 0.0, 0.3333, 0.2254], ["H", 0.1667, 0.6667, 0.248], ["H", 0.3333, 0.0, 0.248], ["H", 0.1667, 0.1667, 0.248], ["H", 0.3333, 0.5, 0.248], ["H", 0.5, 0.8333, 0.248], ["H", 0.5, 0.3333, 0.248], ["H", 0.6667, 0.6667, 0.248], ["H", 0.8333, 0.0, 0.248], ["H", 0.6667, 0.1667, 0.248], ["H", 0.8333, 0.5, 0.248], ["H", 0.0, 0.8333, 0.248], ["H", 0.0, 0.3333, 0.248], ["O", 0.1768, 0.2948, 0.6676], ["Tb", 0.8504, 0.637, 0.7704], ["Tb", 0.3857, 0.9756, 0.8139], ["O", 0.6778, 0.337, 0.9647], ["Tb", 0.5228, 0.6901, 0.8185], ["O", 0.6744, 0.8462, 0.6116], ["O", 0.9028, 0.4208, 0.8433], ["O", 0.8443, 0.5994, 0.6832], ["O", 0.0097, 0.8717, 0.7679], ["Tb", 0.6725, 0.0202, 0.9354], ["O", 0.9498, 0.5934, 0.7374], ["O", 0.7713, 0.8926, 0.9146], ["O", 0.4964, 0.5187, 0.6121], ["O", 0.7793, 0.7312, 0.7336], ["Tb", 0.7984, 0.9595, 0.8719], ["Tb", 0.242, 0.5275, 0.9399], ["O", 0.5586, 0.4683, 0.9045], ["Tb", 0.3551, 0.3349, 0.6385], ["O", 0.0255, 0.5037, 0.9649], ["O", 0.2302, 0.8021, 0.7236], ["O", 0.0074, 0.0049, 0.6122], ["Tb", 0.2212, 0.0717, 0.7623], ["O", 0.2217, 0.0673, 0.8128], ["Tb", 0.9018, 0.4302, 0.707], ["Tb", 0.8549, 0.2292, 0.8158], ["O", 0.6762, 0.3388, 0.6126], ["O", 0.6527, 0.8371, 0.9659], ["O", 0.3559, 0.737, 0.7979], ["O", 0.4889, 0.1738, 0.6615], ["Sc", 0.6306, 0.1243, 0.7629], ["O", 0.4273, 0.8522, 0.6662], ["Tb", 0.3749, 0.4684, 0.881], ["O", 0.1535, 0.8184, 0.6116], ["O", 0.8518, 0.1671, 0.9058], ["O", 0.4549, 0.5327, 0.6687], ["Tb", 0.6425, 0.6816, 0.9335], ["Sc", 0.2557, 0.714, 0.6887], ["O", 0.8375, 0.1708, 0.6128], ["O", 0.1739, 0.3446, 0.9075], ["O", 0.4907, 0.3981, 0.7138], ["O", 0.3742, 0.6511, 0.7157], ["Tb", 0.8023, 0.9099, 0.7605], ["Tb", 0.014, 0.1579, 0.9372], ["O", 0.4086, 0.4638, 0.8341], ["Tb", 0.4526, 0.1863, 0.7056], ["O", 0.9651, 0.1758, 0.8511], ["Tb", 0.9775, 0.6522, 0.6417], ["Tb", 0.9934, 0.3622, 0.8803], ["O", 0.4054, 0.0286, 0.7672], ["O", 0.468, 0.9602, 0.9122], ["O", 0.6058, 0.931, 0.7485], ["Tb", 0.1361, 0.6016, 0.8235], ["Tb", 0.9832, 0.8984, 0.8164], ["O", 0.9413, 0.0776, 0.7944], ["Tb", 0.6583, 0.6186, 0.6955], ["Sc", 0.332, 0.8692, 0.9453], ["O", 0.1631, 0.3305, 0.9663], ["Tb", 0.9824, 0.6364, 0.9372], ["O", 0.2204, 0.062, 0.7175], ["Tb", 0.0388, 0.8136, 0.7122], ["Tb", 0.7058, 0.0209, 0.7015], ["O", 0.0919, 0.3969, 0.8022], ["Tb", 0.8463, 0.9922, 0.6383], ["Tb", 0.3207, 0.9613, 0.6403], ["O", 0.8195, 0.6634, 0.9629], ["O", 0.5703, 0.8157, 0.8564], ["O", 0.5105, 0.0091, 0.9676], ["O", 0.4343, 0.6426, 0.9113], ["O", 0.9987, 0.4954, 0.6127], ["O", 0.3294, 0.6712, 0.6122], ["O", 0.1443, 0.8226, 0.671], ["O", 0.1808, 0.3372, 0.6114], ["O", 0.0026, 0.0016, 0.9656], ["Tb", 0.3628, 0.7772, 0.8817], ["O", 0.845, 0.1625, 0.9656], ["O", 0.3292, 0.1509, 0.6126], ["Tb", 0.4984, 0.7137, 0.6412], ["O", 0.2014, 0.6973, 0.9195], ["O", 0.7266, 0.743, 0.7969], ["O", 0.2157, 0.5433, 0.863], ["O", 0.4931, 0.4958, 0.9642], ["Tb", 0.2899, 0.4204, 0.705], ["Tb", 0.8422, 0.5847, 0.8579], ["O", 0.8279, 0.2846, 0.7717], ["O", 0.9104, 0.5359, 0.896], ["O", 0.7126, 0.8474, 0.6739], ["O", 0.0832, 0.4066, 0.7219], ["O", 0.961, 0.6715, 0.8147], ["O", 0.5148, 0.0147, 0.6126], ["O", 0.0694, 0.5315, 0.6714], ["O", 0.8352, 0.6735, 0.6128], ["O", 0.8747, 0.8113, 0.8574], ["O", 0.3461, 0.7074, 0.9683], ["Sc", 0.659, 0.1864, 0.6362], ["O", 0.231, 0.2776, 0.7691], ["Tb", 0.2035, 0.281, 0.8141], ["Tb", 0.0385, 0.3548, 0.6427], ["Tb", 0.5071, 0.32, 0.9407], ["O", 0.6175, 0.0882, 0.8083], ["O", 0.6559, 0.1946, 0.7204], ["O", 0.1494, 0.8242, 0.966], ["O", 0.3322, 0.1595, 0.9645], ["Tb", 0.372, 0.7785, 0.751], ["Tb", 0.0225, 0.2747, 0.7576], ["O", 0.887, 0.0817, 0.7293], ["O", 0.8121, 0.182, 0.6663], ["O", 0.2625, 0.8225, 0.8463]]}, "structure_after_r2scan": {"lattice_angstrom": [[9.228, 5.328, 0.0], [-9.228, 5.328, 0.0], [0.0, 0.0, 47.472]], "sites_fractional": [["Si", 0.9994, 0.4995, 0.5774], ["Si", 0.1616, 0.8283, 0.5766], ["Si", 0.0044, 0.0011, 0.5774], ["Si", 0.1709, 0.3347, 0.5765], ["Si", 0.3303, 0.667, 0.5778], ["Si", 0.3324, 0.1621, 0.5773], ["Si", 0.4999, 0.5054, 0.5776], ["Si", 0.6682, 0.8353, 0.5762], ["Si", 0.5029, 0.0014, 0.5771], ["Si", 0.669, 0.3377, 0.5779], ["Si", 0.8324, 0.6694, 0.5783], ["Si", 0.835, 0.1679, 0.5771], ["C", 0.1647, 0.6647, 0.5637], ["C", 0.3332, 0.9967, 0.5644], ["C", 0.1691, 0.1671, 0.5638], ["C", 0.3337, 0.5026, 0.5637], ["C", 0.5002, 0.8341, 0.5643], ["C", 0.4997, 0.3346, 0.5653], ["C", 0.667, 0.6685, 0.564], ["C", 0.8358, 0.002, 0.5643], ["C", 0.6685, 0.1692, 0.5644], ["C", 0.8341, 0.5024, 0.5645], ["C", 0.9992, 0.8338, 0.5638], ["C", 0.0014, 0.3334, 0.5645], ["Si", 0.1661, 0.6659, 0.5243], ["Si", 0.3331, 0.9991, 0.5244], ["Si", 0.1671, 0.1665, 0.5243], ["Si", 0.3334, 0.5006, 0.5243], ["Si", 0.4996, 0.8332, 0.5244], ["Si", 0.4998, 0.3337, 0.5249], ["Si", 0.6667, 0.6667, 0.5243], ["Si", 0.834, 0.0004, 0.5243], ["Si", 0.6671, 0.1672, 0.5244], ["Si", 0.8335, 0.5007, 0.5246], ["Si", 0.9995, 0.8332, 0.5243], ["Si", 0.0002, 0.3333, 0.5244], ["C", 0.1667, 0.5, 0.5111], ["C", 0.3333, 0.8333, 0.5111], ["C", 0.1667, 1.0, 0.5111], ["C", 0.3333, 0.3333, 0.5111], ["C", 0.5, 0.6667, 0.5111], ["C", 0.5, 0.1667, 0.5111], ["C", 0.6667, 0.5, 0.5111], ["C", 0.8333, 0.8333, 0.5111], ["C", 0.6667, 1.0, 0.5111], ["C", 0.8333, 0.3333, 0.5111], ["C", 0.0, 0.6667, 0.5111], ["C", 0.0, 0.1667, 0.5111], ["Si", 0.1667, 0.5, 0.4712], ["Si", 0.3333, 0.8333, 0.4712], ["Si", 0.1667, 1.0, 0.4712], ["Si", 0.3333, 0.3333, 0.4712], ["Si", 0.5, 0.6667, 0.4712], ["Si", 0.5, 0.1667, 0.4712], ["Si", 0.6667, 0.5, 0.4712], ["Si", 0.8333, 0.8333, 0.4712], ["Si", 0.6667, 1.0, 0.4712], ["Si", 0.8333, 0.3333, 0.4712], ["Si", 0.0, 0.6667, 0.4712], ["Si", 0.0, 0.1667, 0.4712], ["C", 0.1667, 0.6667, 0.4579], ["C", 0.3333, 0.0, 0.4579], ["C", 0.1667, 0.1667, 0.4579], ["C", 0.3333, 0.5, 0.4579], ["C", 0.5, 0.8333, 0.4579], ["C", 0.5, 0.3333, 0.4579], ["C", 0.6667, 0.6667, 0.4579], ["C", 0.8333, 0.0, 0.4579], ["C", 0.6667, 0.1667, 0.4579], ["C", 0.8333, 0.5, 0.4579], ["C", 0.0, 0.8333, 0.4579], ["C", 0.0, 0.3333, 0.4579], ["Si", 0.1667, 0.6667, 0.4181], ["Si", 0.3333, 0.0, 0.4181], ["Si", 0.1667, 0.1667, 0.4181], ["Si", 0.3333, 0.5, 0.4181], ["Si", 0.5, 0.8333, 0.4181], ["Si", 0.5, 0.3333, 0.4181], ["Si", 0.6667, 0.6667, 0.4181], ["Si", 0.8333, 0.0, 0.4181], ["Si", 0.6667, 0.1667, 0.4181], ["Si", 0.8333, 0.5, 0.4181], ["Si", 0.0, 0.8333, 0.4181], ["Si", 0.0, 0.3333, 0.4181], ["C", 1.0, 0.5, 0.405], ["C", 0.1667, 0.8333, 0.405], ["C", 0.0, 0.0, 0.405], ["C", 0.1667, 0.3333, 0.405], ["C", 0.3333, 0.6667, 0.405], ["C", 0.3333, 0.1667, 0.405], ["C", 0.5, 0.5, 0.405], ["C", 0.6667, 0.8333, 0.405], ["C", 0.5, 1.0, 0.405], ["C", 0.6667, 0.3333, 0.405], ["C", 0.8333, 0.6667, 0.405], ["C", 0.8333, 0.1667, 0.405], ["Si", 1.0, 0.5, 0.3651], ["Si", 0.1667, 0.8333, 0.3651], ["Si", 0.0, 0.0, 0.3651], ["Si", 0.1667, 0.3333, 0.3651], ["Si", 0.3333, 0.6667, 0.3651], ["Si", 0.3333, 0.1667, 0.3651], ["Si", 0.5, 0.5, 0.3651], ["Si", 0.6667, 0.8333, 0.3651], ["Si", 0.5, 1.0, 0.3651], ["Si", 0.6667, 0.3333, 0.3651], ["Si", 0.8333, 0.6667, 0.3651], ["Si", 0.8333, 0.1667, 0.3651], ["C", 0.1667, 0.6667, 0.3518], ["C", 0.3333, 0.0, 0.3518], ["C", 0.1667, 0.1667, 0.3518], ["C", 0.3333, 0.5, 0.3518], ["C", 0.5, 0.8333, 0.3518], ["C", 0.5, 0.3333, 0.3518], ["C", 0.6667, 0.6667, 0.3518], ["C", 0.8333, 0.0, 0.3518], ["C", 0.6667, 0.1667, 0.3518], ["C", 0.8333, 0.5, 0.3518], ["C", 0.0, 0.8333, 0.3518], ["C", 0.0, 0.3333, 0.3518], ["H", 0.1667, 0.6667, 0.3293], ["H", 0.3333, 0.0, 0.3293], ["H", 0.1667, 0.1667, 0.3293], ["H", 0.3333, 0.5, 0.3293], ["H", 0.5, 0.8333, 0.3293], ["H", 0.5, 0.3333, 0.3293], ["H", 0.6667, 0.6667, 0.3293], ["H", 0.8333, 0.0, 0.3293], ["H", 0.6667, 0.1667, 0.3293], ["H", 0.8333, 0.5, 0.3293], ["H", 0.0, 0.8333, 0.3293], ["H", 0.0, 0.3333, 0.3293], ["Si", 0.0051, 0.4976, 0.9999], ["Si", 0.1599, 0.8298, 0.0006], ["Si", 0.9983, 0.9967, 0.9995], ["Si", 0.1646, 0.329, 0.0009], ["Si", 0.337, 0.6766, 0.0023], ["Si", 0.3293, 0.1615, 0.9987], ["Si", 0.4965, 0.4982, 0.9992], ["Si", 0.6643, 0.8345, 0.0001], ["Si", 0.5024, 0.003, 0.0017], ["Si", 0.6718, 0.3341, 0.999], ["Si", 0.8292, 0.6656, 0.9983], ["Si", 0.8356, 0.1648, 0.0001], ["C", 0.1656, 0.6666, 0.014], ["C", 0.3305, 0.9972, 0.0129], ["C", 0.1663, 0.1641, 0.0132], ["C", 0.3322, 0.5018, 0.0124], ["C", 0.5031, 0.8377, 0.0149], ["C", 0.5, 0.3319, 0.0117], ["C", 0.6636, 0.6651, 0.0122], ["C", 0.8327, 0.9981, 0.0133], ["C", 0.6702, 0.169, 0.0132], ["C", 0.8368, 0.5017, 0.0118], ["C", 0.9951, 0.83, 0.013], ["C", 0.9999, 0.3312, 0.0136], ["Si", 0.166, 0.6666, 0.0534], ["Si", 0.3323, 0.9994, 0.0529], ["Si", 0.1665, 0.1658, 0.0529], ["Si", 0.3332, 0.5002, 0.0529], ["Si", 0.5009, 0.8344, 0.0538], ["Si", 0.4999, 0.3329, 0.0523], ["Si", 0.6663, 0.6663, 0.0526], ["Si", 0.8332, 0.9995, 0.0529], ["Si", 0.6676, 0.1673, 0.053], ["Si", 0.8342, 0.5006, 0.0524], ["Si", 0.9986, 0.8324, 0.0528], ["Si", 0.9996, 0.3327, 0.0532], ["C", 0.1667, 0.5, 0.0662], ["C", 0.3333, 0.8333, 0.0662], ["C", 0.1667, 1.0, 0.0662], ["C", 0.3333, 0.3333, 0.0662], ["C", 0.5, 0.6667, 0.0662], ["C", 0.5, 0.1667, 0.0662], ["C", 0.6667, 0.5, 0.0662], ["C", 0.8333, 0.8333, 0.0662], ["C", 0.6667, 1.0, 0.0662], ["C", 0.8333, 0.3333, 0.0662], ["C", 0.0, 0.6667, 0.0662], ["C", 0.0, 0.1667, 0.0662], ["Si", 0.1667, 0.5, 0.1061], ["Si", 0.3333, 0.8333, 0.1061], ["Si", 0.1667, 1.0, 0.1061], ["Si", 0.3333, 0.3333, 0.1061], ["Si", 0.5, 0.6667, 0.1061], ["Si", 0.5, 0.1667, 0.1061], ["Si", 0.6667, 0.5, 0.1061], ["Si", 0.8333, 0.8333, 0.1061], ["Si", 0.6667, 1.0, 0.1061], ["Si", 0.8333, 0.3333, 0.1061], ["Si", 0.0, 0.6667, 0.1061], ["Si", 0.0, 0.1667, 0.1061], ["C", 0.1667, 0.6667, 0.1194], ["C", 0.3333, 0.0, 0.1194], ["C", 0.1667, 0.1667, 0.1194], ["C", 0.3333, 0.5, 0.1194], ["C", 0.5, 0.8333, 0.1194], ["C", 0.5, 0.3333, 0.1194], ["C", 0.6667, 0.6667, 0.1194], ["C", 0.8333, 0.0, 0.1194], ["C", 0.6667, 0.1667, 0.1194], ["C", 0.8333, 0.5, 0.1194], ["C", 0.0, 0.8333, 0.1194], ["C", 0.0, 0.3333, 0.1194], ["Si", 0.1667, 0.6667, 0.1591], ["Si", 0.3333, 0.0, 0.1591], ["Si", 0.1667, 0.1667, 0.1591], ["Si", 0.3333, 0.5, 0.1591], ["Si", 0.5, 0.8333, 0.1591], ["Si", 0.5, 0.3333, 0.1591], ["Si", 0.6667, 0.6667, 0.1591], ["Si", 0.8333, 0.0, 0.1591], ["Si", 0.6667, 0.1667, 0.1591], ["Si", 0.8333, 0.5, 0.1591], ["Si", 0.0, 0.8333, 0.1591], ["Si", 0.0, 0.3333, 0.1591], ["C", 1.0, 0.5, 0.1723], ["C", 0.1667, 0.8333, 0.1723], ["C", 0.0, 0.0, 0.1723], ["C", 0.1667, 0.3333, 0.1723], ["C", 0.3333, 0.6667, 0.1723], ["C", 0.3333, 0.1667, 0.1723], ["C", 0.5, 0.5, 0.1723], ["C", 0.6667, 0.8333, 0.1723], ["C", 0.5, 1.0, 0.1723], ["C", 0.6667, 0.3333, 0.1723], ["C", 0.8333, 0.6667, 0.1723], ["C", 0.8333, 0.1667, 0.1723], ["Si", 1.0, 0.5, 0.2122], ["Si", 0.1667, 0.8333, 0.2122], ["Si", 0.0, 0.0, 0.2122], ["Si", 0.1667, 0.3333, 0.2122], ["Si", 0.3333, 0.6667, 0.2122], ["Si", 0.3333, 0.1667, 0.2122], ["Si", 0.5, 0.5, 0.2122], ["Si", 0.6667, 0.8333, 0.2122], ["Si", 0.5, 1.0, 0.2122], ["Si", 0.6667, 0.3333, 0.2122], ["Si", 0.8333, 0.6667, 0.2122], ["Si", 0.8333, 0.1667, 0.2122], ["C", 0.1667, 0.6667, 0.2254], ["C", 0.3333, 0.0, 0.2254], ["C", 0.1667, 0.1667, 0.2254], ["C", 0.3333, 0.5, 0.2254], ["C", 0.5, 0.8333, 0.2254], ["C", 0.5, 0.3333, 0.2254], ["C", 0.6667, 0.6667, 0.2254], ["C", 0.8333, 0.0, 0.2254], ["C", 0.6667, 0.1667, 0.2254], ["C", 0.8333, 0.5, 0.2254], ["C", 0.0, 0.8333, 0.2254], ["C", 0.0, 0.3333, 0.2254], ["H", 0.1667, 0.6667, 0.248], ["H", 0.3333, 0.0, 0.248], ["H", 0.1667, 0.1667, 0.248], ["H", 0.3333, 0.5, 0.248], ["H", 0.5, 0.8333, 0.248], ["H", 0.5, 0.3333, 0.248], ["H", 0.6667, 0.6667, 0.248], ["H", 0.8333, 0.0, 0.248], ["H", 0.6667, 0.1667, 0.248], ["H", 0.8333, 0.5, 0.248], ["H", 0.0, 0.8333, 0.248], ["H", 0.0, 0.3333, 0.248], ["O", 0.1702, 0.2849, 0.667], ["Tb", 0.8398, 0.6236, 0.7701], ["Tb", 0.3762, 0.9644, 0.8138], ["O", 0.6804, 0.338, 0.9644], ["Tb", 0.5113, 0.68, 0.8183], ["O", 0.6731, 0.8449, 0.6112], ["O", 0.8937, 0.4111, 0.8434], ["O", 0.8391, 0.5892, 0.6826], ["O", 0.0002, 0.8586, 0.7676], ["Tb", 0.6705, 0.0157, 0.9356], ["O", 0.944, 0.5861, 0.7365], ["O", 0.7747, 0.8916, 0.9145], ["O", 0.4938, 0.5174, 0.612], ["O", 0.7686, 0.7179, 0.734], ["Tb", 0.7934, 0.9542, 0.8719], ["Tb", 0.2464, 0.523, 0.9409], ["O", 0.5658, 0.4659, 0.903], ["Tb", 0.3528, 0.3292, 0.6378], ["O", 0.0273, 0.4987, 0.9651], ["O", 0.2259, 0.8001, 0.7229], ["O", 0.0086, 0.0045, 0.6118], ["Tb", 0.2106, 0.0619, 0.7625], ["O", 0.2118, 0.0553, 0.8128], ["Tb", 0.8945, 0.4199, 0.7056], ["Tb", 0.8461, 0.2205, 0.8159], ["O", 0.6761, 0.3378, 0.6126], ["O", 0.6513, 0.834, 0.9656], ["O", 0.344, 0.7302, 0.798], ["O", 0.4831, 0.1735, 0.6611], ["Sc", 0.62, 0.113, 0.7625], ["O", 0.4289, 0.8533, 0.667], ["Tb", 0.3748, 0.4614, 0.8809], ["O", 0.1497, 0.8148, 0.611], ["O", 0.8477, 0.161, 0.9049], ["O", 0.4466, 0.5259, 0.6688], ["Tb", 0.6471, 0.6793, 0.9339], ["Sc", 0.2522, 0.7114, 0.688], ["O", 0.8346, 0.1681, 0.6128], ["O", 0.1749, 0.3388, 0.907], ["O", 0.4837, 0.3872, 0.7137], ["O", 0.3657, 0.6438, 0.715], ["Tb", 0.7916, 0.8989, 0.7604], ["Tb", 0.0115, 0.1512, 0.9374], ["O", 0.4031, 0.4537, 0.8335], ["Tb", 0.4413, 0.1728, 0.7054], ["O", 0.9676, 0.1722, 0.8505], ["Tb", 0.9732, 0.648, 0.6405], ["Tb", 0.992, 0.3581, 0.8807], ["O", 0.396, 0.0192, 0.7668], ["O", 0.465, 0.9552, 0.9117], ["O", 0.5956, 0.9205, 0.7481], ["Tb", 0.1252, 0.5925, 0.8241], ["Tb", 0.9725, 0.8858, 0.8165], ["O", 0.9319, 0.0651, 0.7942], ["Tb", 0.6517, 0.6077, 0.6951], ["Sc", 0.3297, 0.8654, 0.9453], ["O", 0.1603, 0.3235, 0.9663], ["Tb", 0.9791, 0.6275, 0.9381], ["O", 0.2065, 0.0539, 0.7173], ["Tb", 0.0307, 0.806, 0.7117], ["Tb", 0.6948, 0.0098, 0.7007], ["O", 0.082, 0.3878, 0.8017], ["Tb", 0.846, 0.9884, 0.6379], ["Tb", 0.3179, 0.9587, 0.6395], ["O", 0.8178, 0.6605, 0.963], ["O", 0.5641, 0.808, 0.856], ["O", 0.5071, 0.0077, 0.9672], ["O", 0.4358, 0.6375, 0.9106], ["O", 0.9977, 0.4933, 0.6122], ["O", 0.3284, 0.6731, 0.612], ["O", 0.1394, 0.8188, 0.6706], ["O", 0.1804, 0.3357, 0.6111], ["O", 0.9986, 0.9937, 0.9655], ["Tb", 0.3577, 0.7698, 0.882], ["O", 0.8441, 0.1601, 0.9654], ["O", 0.3281, 0.1466, 0.6119], ["Tb", 0.4971, 0.7095, 0.6406], ["O", 0.2004, 0.69, 0.9195], ["O", 0.7163, 0.733, 0.797], ["O", 0.2146, 0.5358, 0.862], ["O", 0.4884, 0.4935, 0.9637], ["Tb", 0.2828, 0.4103, 0.7044], ["Tb", 0.8287, 0.5733, 0.8591], ["O", 0.8174, 0.2737, 0.7715], ["O", 0.9135, 0.5315, 0.8955], ["O", 0.7111, 0.8385, 0.6737], ["O", 0.0765, 0.3987, 0.7217], ["O", 0.9487, 0.6602, 0.8149], ["O", 0.5135, 0.0122, 0.6123], ["O", 0.0684, 0.527, 0.6712], ["O", 0.8317, 0.6738, 0.6123], ["O", 0.8689, 0.8037, 0.8582], ["O", 0.3473, 0.7076, 0.9681], ["Sc", 0.6553, 0.1841, 0.6359], ["O", 0.2225, 0.2691, 0.7699], ["Tb", 0.1912, 0.2693, 0.8153], ["Tb", 0.0332, 0.3488, 0.642], ["Tb", 0.5063, 0.317, 0.941], ["O", 0.6084, 0.0792, 0.8081], ["O", 0.6449, 0.1832, 0.7204], ["O", 0.1473, 0.8186, 0.9657], ["O", 0.3281, 0.1556, 0.9641], ["Tb", 0.3606, 0.7671, 0.7507], ["Tb", 0.0145, 0.2658, 0.7575], ["O", 0.878, 0.072, 0.729], ["O", 0.8053, 0.1811, 0.6669], ["O", 0.2511, 0.8123, 0.8467]]}, "definitions": "The barrier for holes is the channel's valence edge less the insulator's, and that for electrons is the insulator's conduction edge less the channel's. By our own rule, the glass's valence edge passes over one filled level for every 20 anions, which in oxides usually puts it 0.2 to 0.7 eV under the highest, and with nitrogen can put it further. Its conduction edge passes over up to as many empty levels that are spread over fewer than ten atoms.", "run_times": ["r²SCAN and HSE06 on the channel's crystal in our DFT code (8 atoms): 8 s on 16 vCPUs (Intel Xeon).", "melt, quench and vibrations of the glass with PET-MAD, 6 runs (100 atoms): 1,042 to 1,573 s each on 4 vCPUs (AMD EPYC, Intel Xeon).", "r²SCAN relaxation of the glass in our DFT code, 6 runs (100 atoms): 205 to 774 s each on 16 vCPUs (Intel Xeon).", "levels of the glass in our DFT code, once with HSE06 and twice with dielectric-dependent PBE0, 6 runs (100 atoms): 378 to 716 s each on 16 vCPUs (Intel Xeon).", "melt and quench of the insulator on the channel with PET-MAD, 10 runs (275 atoms): 1,045 to 3,206 s each on 16 vCPUs (AMD EPYC, Intel Xeon).", "r²SCAN relaxation of the stack in our DFT code, 10 runs (371 atoms): 360 to 822 s each on 16 vCPUs (Intel Xeon)."]}